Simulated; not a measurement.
{"formula": "La8IrSe4S3", "space_group": "R-3m", "property": "optical response and colour of a metal", "method": {"name": "r²SCAN+rVV10", "program": "dft", "known_error": "In our tests on 21 metals, its reflectance near 633 nm missed the measured one by 4 percentage points in the median, but by 19 to 28 in copper, TiN and AuAl₂, and in an earlier test by 38 in VN."}, "notes": ["The spectrum is that of independent particles, without local fields or spin–orbit coupling. The free electrons' damping isn't calculated, but taken as 0.1 eV. The transitions between bands are smeared by 0.1 eV, and their lifetimes, which would smooth peaks and dips, are left out.", "A reflectance is a flat surface's at normal incidence, and the colour is that of its mirror reflection in daylight. They and ε are means over polarisations. The film is free-standing and has that mean ε, and the sunlight is AM1.5G. The sphere is far smaller than the wavelength, and a value for a range is a mean over photon energy. The dip is the lowest clear local minimum from 390 to 750 nm, and its place is only rough.", "r²SCAN+rVV10 misplaces the f levels of La, so the transitions from or to them are unreliable.", "The lowest plasmon is taken as the first energy at which ε₁ rises through zero with an ε₂ under 2, or under 5 if that zero is sharp. The strongest peak of energy loss can lie far higher. Over 8 eV ε₁ often grazes zero, so the plasmon can be many eV wide, and another zero could have counted. Its energy hasn't been tested against measurement."], "structure": {"cell": {"a": 8.461, "c": 20.969}, "sites": [["La", "6c", 0, 0, 0.2546], ["La", "18h", 0.1632, 0.8368, 0.0776], ["Ir", "3a", 0, 0, 0], ["Se", "3b", 0, 0, 0.5], ["Se", "9d", 0.5, 0, 0.5], ["S", "9e", 0.5, 0, 0]], "relaxed_in": "r²SCAN+rVV10", "starting_structure": "a calculated one from the Alexandria database"}, "values": {"unscreened_plasma_energy_of_free_electrons_eV": 1.85, "least_unscreened_plasma_energy_over_polarisations_eV": 1.79, "polarisation_of_plasmon_and_onset": "none, as they are those of the mean ε", "lowest_plasmon_eV": 11.48, "interband_onset_eV": null, "reflectance_percent": {"450 nm": 24, "550 nm": 16, "633 nm": 27, "650 nm": 29}, "permittivity_at_633_nm": {"ε1": 0.32, "ε2": 4.1}, "dip_in_reflectance": {"wavelength_nm": 560, "reflectance_percent": 14}, "interband_ε2": {"0.5 eV": 57, "0.75 eV": 39, "1 eV": 25, "1.25 eV": 10, "1.5 eV": 5.6, "2 eV": 3.9, "3 eV": 5.8, "5 eV": 6.8}, "colour_CIELAB": {"L*": 51, "a*": 10, "b*": -9, "C*": 14}, "sunlight_absorbed_by_an_opaque_piece_percent": 56, "daylight_through_a_10_nm_film_percent": 70, "width_of_hyperbolic_range_eV": 0.0, "absorption_of_a_small_sphere_in_water_um2_per_um3": {"400 to 700 nm": 18, "700 to 1350 nm": 16}, "mean_interband_ε2_from_800_to_2500_nm": 25}, "ground_state": {"method": "r²SCAN+rVV10", "program": "dft", "energy_above_hull_meV_per_atom": 0, "magnetic_order": "none"}, "notes_on_the_results": {"notes": ["The free electrons' plasma energy is 1.85 eV (1.9 across c and 1.8 along c). The mean ε₁ first rises through zero at 1.90 eV, but with an ε₂ of 4.4 that is too damped to count as a plasmon. With such a loss a zero counts only if its width is under a fifth of its energy, and this one's width is 1.60 eV. The lowest zero that is sharp, or has little loss, is the plasmon at 11.48 eV.", "Up to 8 eV, the mean ε₂ of the transitions between bands has local peaks of 5.8 at 3.0 eV and 9.2 at 5.4 eV. It is already over 1 at 0.3 eV, the lowest energy that is looked at, so no onset is given. A clear window, in which it stays under 1 just above the plasmon, is looked for only where the plasmon lies under 5 eV.", "Between 0.5 and 5 eV, a small sphere of it in water absorbs with its most prominent peak at 1.66 eV, where its cross-section for each volume is 32 μm² per μm³ and ε is −2.1 + 5.0i. The sphere's plasmon needs ε₁ near −3.5 and a small ε₂.", "From 6.44 eV to 6.64 eV, ε₁ is negative for one polarisation and positive for another, and that is the widest of several such stretches. But to count as hyperbolic it has to be larger in size than ε₂ in both, and no such range is 0.05 eV wide. Within that stretch it comes nearest at 6.56 eV, where ε is −0.12 + 7.0i across c and 0.35 + 7.1i along c."]}, "run_times": {"this_property": ["r²SCAN+rVV10 single point with independent-particle optics (16 atoms, 5×5×5 k-mesh, 314 bands, k·p interpolation between the k-points): 84 s on 16 vCPUs (AMD EPYC)."]}}